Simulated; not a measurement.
{"formula": "CaYCuTeSe2", "space_group": "Cmcm", "property": "point defect", "of": {"defect": "La on Ca's site"}, "method": {"name": "HSE06 supercell at one k-point, with the atoms held where r²SCAN+rVV10 left them after a search in PBEsol, and corrected for its size", "program": "VASP 6.6.1, with our DFT code for the band gap and the permittivities, and pydefect 0.10.1 for the correction"}, "notes": ["Charges from +1 to −1 were calculated, in a supercell of 60 atoms whose images lie 11.1 Å apart. There, at one mean-value k-point, away from Γ, VASP relaxed ten defect structures with PBEsol, and then, with r²SCAN+rVV10, the best at each charge that the defect held. A relaxation stops, often at its first step in the second functional, once it is predicted to gain under 4 meV more in the first or 8 meV in the second, and that gain is counted. One that runs out of steps may have up to 50 meV left. The size correction (after Kumagai and Oba) uses a static permittivity of 13.1 to 17.3 by axis.", "Only the nearest neighbours are listed, so longer bonds may be left out.", "A shallow level's depth isn't the hybrid's own, since the model takes its mass and permittivity from the study in r²SCAN.", "The remaining notes are on the crystal's structure and ground state.", "r²SCAN+rVV10 puts Cu's and Ag's filled d levels too high, so such a compound's gap is typically 0.6 to 1.1 eV too narrow, and can close."], "caution": "Some of these results are doubtful; see the notes after them.", "structure": {"cell": {"a": 4.034, "b": 13.549, "c": 11.07}, "sites": [["Ca", "4c", 0, 0.2187, 0.25], ["Y", "4a", 0, 0, 0], ["Cu", "4c", 0, 0.5242, 0.25], ["Te", "4c", 0, 0.9013, 0.25], ["Se", "8f", 0, 0.3648, 0.5766]], "relaxed_in": "r²SCAN+rVV10", "starting_structure": "a calculated one from the Open Quantum Materials Database"}, "values": {"host_band_gap_eV": 1.47, "stable_charges": [1, 0], "transition_levels": [{"charges": "+1/0", "above_valence_band_eV": 1.42, "below_conduction_band_eV": 0.04, "kind": "shallow donor"}]}, "ground_state": {"method": "r²SCAN+rVV10", "program": "our DFT code", "energy_above_hull_meV_per_atom": 41, "magnetic_order": "none"}, "notes_on_the_results": {"notes": ["VASP then ran HSE06 on three of the defect's structures and on the perfect cell, with the atoms held. Those are the states that were stable in r²SCAN or might become so, with any other spin that lay lowest in PBEsol but that neither of the two could hold, and the hybrid hasn't tested any other charge. The valence-band top is the perfect cell's highest level, moved by r²SCAN's step from its k-point to the true top, and the gap of 1.5 eV is HSE06's by our DFT code. These values leave out spin–orbit coupling, which narrows the ground state's gap by 0.07 eV.", "As the Fermi level rises through the gap, the defect's charge goes from +1 to 0. (+1/0) is shallow: no deeper state of its electron was found, and a hydrogen-like model with a calculated band mass of 0.77 free-electron masses binds it by roughly 0.045 eV. No negative state was found to be stable in the gap (though the crossing (+1/−1) lies only 0.13 eV inside the conduction band).", "Counting from the valence-band top, the study from r²SCAN+rVV10's energies, in the same gap, has (+1/0) shallow, about 0.045 eV from the conduction-band bottom by a hydrogen-like model.", "At a charge of +1, it has 4 Se at 3.04 Å, 2 Te at 3.18 Å and 2 Cu at 3.37 Å, where Ca had 4 Se at 3.01 Å, 2 Te at 3.19 Å and 2 Cu at 3.32 Å.", "Where La has a partly filled d or f shell, its levels are less sure, since its structures and spins come from semilocal functionals, and a hybrid too can misplace such a shell. At a charge of −1 the extra electrons spread widely from each of the search's usual starting structures that settled in PBEsol, whose conduction band lies too low. So four distorted starting structures were relaxed again at a k-point where that band lies 0.32 eV higher. None gave a settled structure with those electrons localised in the gap. A DX centre isn't ruled out."], "on_the_method": {"known_error": "Twenty donors' levels were 0.13 eV from measured ones on average, but the eight deeper than 0.1 eV were 0.3 off and the worst 1.2."}}, "run_times": {"this_property": ["Our DFT code, r²SCAN single point, 2 runs (12 atoms): 12 s (40 k-points) and 36 s (144 k-points) on 4 vCPUs (AMD EPYC).", "Our DFT code, r²SCAN single point with band energies, 2 runs (12 atoms, 40 k-points): 16 s (bands at 4 k-points) and 27 s (bands at 52 k-points) on 4 vCPUs (AMD EPYC).", "Our DFT code, HSE06 single point with band energies (12 atoms, 81 k-points, bands at 1 k-point): 2.6 min on 16 vCPUs (AMD EPYC).", "Our DFT code, r²SCAN single point with band energies (12 atoms, 96 k-points, bands at 4 k-points): 21 s on 4 vCPUs (Intel Xeon).", "Our DFT code, r²SCAN DFPT Γ-point phonons, permittivity and Born charges with their ground state (12 atoms, 96 k-points, further k-points of its own for the field's response): 2.7 min on 16 vCPUs (Intel Xeon).", "pydefect, finite-size charge corrections, 12 runs: 2 to 3 s each on 4 vCPUs, summing to 26 s.", "Its runs, timed or not, include those on the perfect crystal, and the semilocal search for the defect's structures."]}}